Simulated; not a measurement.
{"formula": "CaGa2S4", "space_group": "Fddd", "property": "point defect", "of": {"defect": "F on S's site", "site": ["S", "32h", 0.0008, 0.3439, 0.4986]}, "method": {"name": "HSE06 supercell at one k-point, with the atoms held where r²SCAN left them after a search in PBEsol, and corrected for its size", "program": "VASP 6.6.1, with our DFT code for the band gap and the permittivities, and pydefect 0.10.1 for the correction"}, "notes": ["Only the nearest neighbours are listed, so longer bonds may be left out.", "The remaining notes are on the crystal's structure and ground state.", "The gap in r²SCAN is typically 20 to 30% too narrow, by our tests."], "caution": "Some of these results are doubtful; see the notes after them.", "structure": {"origin_choice": 2, "cell": {"a": 12.15, "b": 20.129, "c": 20.23}, "sites": [["Ca", "8a", 0.125, 0.125, 0.125], ["Ca", "8b", 0.125, 0.125, 0.625], ["Ca", "16g", 0.125, 0.125, 0.3728], ["Ga", "32h", 0.0861, 0.3043, 0.2498], ["Ga", "32h", 0.1243, 0.2617, 0.7507], ["S", "32h", 0.0008, 0.3439, 0.4986], ["S", "32h", 0.0015, 0.2502, 0.6653], ["S", "32h", 0.0014, 0.0002, 0.9147], ["S", "32h", 0.0158, 0.0814, 0.7512]], "relaxed_in": "r²SCAN", "starting_structure": "a calculated one from the Materials Project"}, "values": {"host_band_gap_eV": 3.95, "stable_charges": [1, -1], "transition_levels": [{"charges": "+1/-1", "above_valence_band_eV": 2.52, "below_conduction_band_eV": 1.43}]}, "ground_state": {"method": "r²SCAN", "program": "our DFT code", "energy_above_hull_meV_per_atom": 0, "magnetic_order": "none"}, "notes_on_the_results": {"notes": ["Charges from +1 to −1 were calculated, in a supercell of 56 atoms whose images lie 11.8 Å apart. There, at one mean-value k-point, away from Γ, VASP relaxed 13 defect structures with PBEsol, and then, with r²SCAN, the best at each charge that the defect held. A relaxation stops, often at its first step in the second functional, once it is predicted to gain under 4 meV more in the first or 8 meV in the second, and that gain is counted. One that runs out of steps may have up to 50 meV left. The size correction (after Kumagai and Oba) uses a static permittivity of 8.9 to 11.3 by axis. Of three sites it is on the one that is lowest at a charge of +1, by 0.04 and 0.16 eV in PBEsol. Its other charges were started only there, and on another site its levels may differ. Of the four sites that S has, only three were calculated.", "VASP then ran HSE06 on three of the defect's structures and on the perfect cell, with the atoms held. Those are the states that were stable in r²SCAN or might become so, and the hybrid hasn't tested any other charge. The valence-band top is the perfect cell's highest level, moved by r²SCAN's step from its k-point to the true top, and the gap of 4.0 eV is HSE06's by our DFT code.", "As the Fermi level rises through the gap, the defect's charge goes from +1 to −1. (+1/−1) lies 2.52 eV above the valence-band top and 1.43 eV below the conduction-band bottom. It takes more than one electron at once (negative U), and there the charge 0 lies 0.23 eV higher.", "Counting from the valence-band top, the study from r²SCAN's energies, in the same gap, has (+1/−1) at 2.42 eV.", "At a charge of +1, it has 2 Ga at 1.94 to 2.06 Å, where S had 2 Ga at 2.25 to 2.30 Å and 2 Ca at 3.00 Å (of which 2 Ca are now 3.53 to 3.55 Å away), and lies 0.6 Å off the site. At a charge of −1, it has 2 Ca at 2.37 to 2.43 Å, 3 Ga at 2.64 to 2.87 Å and 1 S at 2.68 Å, where S had 2 Ga at 2.25 to 2.30 Å and 2 Ca at 3.00 Å, and lies 1.0 Å off the site.", "HSE06 often makes so wide a gap too narrow, by a few tenths of an eV or, in the widest, by over 2 eV, so levels may lie further from one edge or both than is given, and one just inside the true gap may be missed."], "on_the_method": {"known_error": "Twenty donors' levels were 0.13 eV from measured ones on average, but the eight deeper than 0.1 eV were 0.3 off and the worst 1.2."}}, "run_times": {"this_property": ["Our DFT code, r²SCAN single point (56 atoms, 2×2×2 k-mesh): 32 s on 4 vCPUs (AMD EPYC).", "Our DFT code, HSE06 single point with band energies (56 atoms, 4 k-points, bands at 4 k-points): 9.2 min on 32 vCPUs (AMD EPYC).", "Our DFT code, r²SCAN single point with band energies (56 atoms, 3×3×3 k-mesh, bands at 4 k-points): 23 s on 16 vCPUs (AMD EPYC).", "Our DFT code, r²SCAN DFPT Γ-point phonons, permittivity and Born charges with their ground state (56 atoms, 2×2×2 k-mesh, further k-points of its own for the field's response): 4.0 min on 16 vCPUs (AMD EPYC).", "pydefect, finite-size charge corrections, 14 runs: 2 to 3 s each on 4 vCPUs, summing to 35 s.", "Its runs, timed or not, include those on the perfect crystal, and the semilocal search for the defect's structures."]}}